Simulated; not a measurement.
{"formula": "SrCa12Mg6", "space_group": "R-3", "property": "Bader charges", "method": {"name": "r²SCAN, with Bader's analysis of the density", "program": "our DFT code", "known_error": "In our tests on over 100 crystals, our DFT code's and VASP's mean charges of an element differed by 0.01 e in the median, and by about 0.3 e at most, in perchlorates, where our DFT code's match a calculation with all the electrons."}, "notes": ["A Bader charge is not an oxidation state: in a salt it's usually smaller, and in an alloy it also counts how the atoms share the space.", "Our own script averages the atoms' charges, and gives any maximum of the density on a bond between two like atoms of a non-metal or metalloid to those atoms."], "caution": "Some of these results are doubtful; see the notes after them.", "values": {"mean_charges_e": null}, "structure": {"cell": {"a": 12.207, "c": 16.17}, "sites": [["Sr", "3a", 0, 0, 0], ["Ca", "18f", 0.0272, 0.1928, 0.8113], ["Ca", "18f", 0.0515, 0.8377, 0.413], ["Mg", "18f", 0.0258, 0.4341, 0.6992]], "relaxed_in": "r²SCAN", "starting_structure": "a calculated one from the Alexandria database"}, "ground_state": {"method": "r²SCAN", "program": "our DFT code", "energy_above_hull_meV_per_atom": 86, "magnetic_order": "none"}, "notes_on_the_results": {"notes": ["A run for this analysis departs from the ground state's: a moment differs by 0.20 μB. So one of the two isn't converged, or they are in different states. For that reason its figures, which follow, don't count as the crystal's values.", "Bader charges, in e, as each element's mean: Sr +0.91, Ca +0.96 and Mg −1.92.", "The density has maxima away from the nuclei, whose 0.90 electrons per formula unit belong to no atom.", "The atoms' regions have mean volumes, in Å³, of: Sr 26.0, Ca 24.6 and Mg 59.7. They leave out 2% of the cell, where the density is under 0.001 electrons per bohr³ or belongs to no atom.", "The remaining notes are on the crystal's structure and ground state.", "No moments are counted, by the atomic spheres and the net moment, but the run that gives the ground state's energy is spin-polarised, which the real crystal may not be. Its spin density's absolute value adds up to 0.06 μB per atom. Other results here may be for a state without spin."]}, "run_times": {"this_property": ["Our DFT code, r²SCAN single point with Bader charges, 2 runs (19 atoms, 128 k-points, spin-polarised): 2.6 to 5.4 min each on 16 vCPUs."]}}